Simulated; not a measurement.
{"formula": "MgZn2N2", "space_group": "P-3m1", "property": "point defect", "of": {"defect": "Li on Zn's site"}, "method": {"name": "r²SCAN supercell at one k-point, searched from several starting structures in PBEsol, corrected for its size, and set against HSE06's band edges", "program": "VASP 6.6.1, with our DFT code for the band edges and the permittivity, and pydefect 0.10.1 for the correction", "known_error": "Twenty-four acceptors' levels were 0.26 eV from measured ones on average, and mostly too deep; formation energies were 0.5 eV off for Schottky and Frenkel pairs, nearly all in halides, and a like calculation of neutral oxygen vacancies was 0.8 eV off."}, "notes": ["Charges from +1 to −1 were calculated, in a supercell of 90 atoms whose images lie 9.9 Å apart. There, at one mean-value k-point, away from Γ, VASP relaxed nine defect structures with PBEsol, and then, with r²SCAN, the best at each charge that the defect held. A relaxation stops, often at its first step in the second functional, once it is predicted to gain under 4 meV more in the first or 8 meV in the second, and that gain is counted. One that runs out of steps may have up to 50 meV left. The size correction (after Kumagai and Oba) uses a static permittivity of 18 to 59 by axis.", "Only the nearest neighbours are listed, so longer bonds may be left out."], "caution": "Some of these results are doubtful; see the notes after them.", "values": {"host_band_gap_eV": 1.45, "stable_charges": [0, -1], "transition_levels": [{"charges": "0/-1", "above_valence_band_eV": 0.01, "below_conduction_band_eV": 1.44, "kind": "shallow acceptor"}], "formation_energy_with_fermi_level_at_valence_band_top_eV": {"0": 1.33, "-1": 1.34}, "formation_energy_with_fermi_level_in_mid_gap_eV": 0.62, "growth_for_these_energies": {"chemical_potentials_from_elements_at_0_K_eV": {"Li": -1.09, "Zn": 0.0}, "in_equilibrium_with": ["the phases into which the crystal would decompose, in its place", "elemental Zn", "solid Zn₃N₂ from the Materials Project", "solid LiZnN from the Materials Project"]}}, "structure": {"cell": {"a": 3.309, "c": 5.73}, "sites": [["Mg", "1a", 0, 0, 0], ["Zn", "2d", "1/3", "2/3", 0.3476], ["N", "2d", "1/3", "2/3", 0.7665]], "relaxed_in": "r²SCAN", "starting_structure": "a calculated one from the Alexandria database"}, "ground_state": {"method": "r²SCAN", "program": "our DFT code", "energy_above_hull_meV_per_atom": 30, "magnetic_order": "none"}, "notes_on_the_results": {"notes": ["Aligned by the mean electrostatic potential, HSE06's valence-band top lies 0.64 eV below r²SCAN's, and its conduction-band bottom 0.10 eV above r²SCAN's, whose gap is 0.71 eV with the supercell's settings. Unless it is said below, a deep level stays put while those edges move, so its depth changes by that edge's shift.", "The level (0/−1) is shallow: no deeper state of its hole was found by a search that began in PBEsol, and a hydrogen-like model with a calculated band mass of 0.76 free-electron masses binds it by roughly 0.015 eV.", "At a charge of −1, it has 4 N at 2.00 to 2.45 Å, where Zn had 4 N at 2.02 to 2.40 Å.", "By these energies the crystal can't form from N₂ at 1000 K and 1 bar (−1.03 eV for N), so, of the growths that its competing phases allow, the one that needs the least of that gas is taken, whether or not it is the best. These energies put the crystal 30 meV per atom above its competing phases of other formulas, so it is taken as level with them, which narrows the chemical potentials' range or fixes them.", "With the Fermi level at the valence-band top, the formation energy is 2.37 eV at a charge of +1. By these runs that charge is never stable, and in a larger cell the defect may not keep it.", "With the Fermi level less than 0.11 eV below the conduction-band bottom its energy is below zero, so it would form until it had pushed the Fermi level back.", "The remaining notes are on the crystal's structure and ground state.", "At its size, the gap in r²SCAN is typically 20 to 40% too narrow, by our tests, and can be under half the real one."]}, "run_times": {"this_property": ["Our DFT code, r²SCAN single point (5 atoms, 196 k-points): 4 s on 4 vCPUs (AMD EPYC).", "Our DFT code, HSE06 single point (5 atoms, 320 k-points): 12 s on 16 vCPUs (AMD EPYC).", "Our DFT code, r²SCAN single point with band energies (5 atoms, 375 k-points, bands at 4 k-points): 5 s on 4 vCPUs (AMD EPYC).", "Our DFT code, r²SCAN DFPT Γ-point phonons, permittivity and Born charges with their ground state (5 atoms, 847 k-points, further k-points of its own for the field's response): 34 s on 4 vCPUs (Intel Xeon 6975P-C).", "pydefect, finite-size charge corrections, 10 runs: 2 to 3 s each on 4 vCPUs (AMD EPYC), summing to 24 s.", "Its runs, timed or not, include those on the perfect crystal, and any on an element, but not those behind its hull of competing phases."]}}